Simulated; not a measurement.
{"molecule": "CF2=CFCH=CH2", "what": "The cross section and rate for the ionisation of 1,1,2-trifluoro-1,3-butadiene by electrons, with its polarisability, in the gas", "formula": "C4H3F3", "smiles": "C=CC(F)=C(F)F", "about": "Each species is calculated as one molecule in vacuum, in its lowest form found. Molecules are chosen to fill series, and some have never been made.", "series": ["The ions of unsaturated hydrofluorocarbons with four or five carbons, in the gas"], "method": {"structure": "The lowest form found of the neutral, a singlet, from starts that the learned potential OrbMol-v2 proposed. It was relaxed in ωB97X-D3(BJ), in PySCF.", "cross_section": "The binary-encounter-Bethe (BEB) model of Kim and Rudd (Phys. Rev. A 50, 3954), a formula with no fitted constant, on the binding and kinetic energies of Hartree–Fock orbitals from PySCF 2.15.1. Those are in def2-TZVP. The level with the largest share (98%) of the orbital that ωB97X-D3(BJ)'s ion lacks is moved to ωB97M-V's vertical ionisation energy, as is any that lies above that, and the others keep Hartree–Fock's energies, which are often too deep. The rates depend strongly on those levels, so they're rougher than the peak. It's the total over all the ions that a collision gives, but leaves out excitation followed by autoionisation. Orbitals of like energies are listed together.", "on_G₀W₀'s_levels": "The same sum, on ωB97X-D3(BJ)'s orbitals in that basis, with their binding energies from PySCF's G₀W₀ (density-fitted, by analytic continuation), and with no level moved. Each estimates a band of the photoelectron spectrum, without spin–orbit coupling, though beyond about 20 eV a real band often breaks up into satellites. Levels that DFT puts deeper than 40 eV only keep DFT's energies, and are marked so. A level's make-up is Löwdin's, in the free atoms' orbitals.", "dipole_and_polarisability": "ωB97M-V without its VV10 term, in PySCF, with all electrons in x2c-TZVPPall and diffuse functions. The polarisability is the electronic part alone, from the dipole in small static fields."}, "checks_against_measurements": ["On 13 measured peak cross sections of main-group molecules (etchants, CO2 and halides of Si, Ga, Ge and Sn), BEB on Hartree–Fock's levels is off by a mean of 1.54 Å² (20.6%), and it misses the limits that were set beforehand (20% in values, 50% in their differences, and 85% of those with the right sign). Its mean signed error is -9.8%, and its largest is 3.71 Å². Its differences between related molecules are 38% off, and 10 of the 11 that are clearly not zero have the right sign. On those 13, BEB on G₀W₀'s levels is off by 22.7%, and misses the limits too. On 7 more (alcohols, oxides of nitrogen and C2H2), which are too few to judge, the two are off by 12.5% and 20.6%, or 16.1% and 19.5% with a rough value for SiMe4.", "The rates, and the cross sections away from the peak, aren't checked.", "On 240 measured photoelectron bands up to 20 eV, of 50 small closed-shell molecules with no metal (matched in order), G₀W₀ is off by a mean of 0.24 eV (1.6%) and at most 1.0 eV, which passes the limit of 3% that was set beforehand. On 58 measured first bands of closed shells, many with heavy atoms, G₀W₀ is off by a mean of 0.15 eV (1.3%) and at most 0.5 eV, which passes the limit of 3% that was set beforehand. Radicals' aren't checked.", "On 16 measured polarisabilities (of hydrides, halides, three metallocenes and OsO4), ωB97M-V is off by a mean of 0.31 Å³ (3.6%), which passes the limit of 6% that was set beforehand, as do its trends. Its mean signed error is -2.2%, and its largest is 0.93 Å³. Its differences between related molecules are 11% off, and 23 of the 23 that are clearly not zero have the right sign."], "vertical_ionisation_energy_eV": {"ωB97M-V": 9.12, "PBE0-D3(BJ)": 9.06, "r²SCAN-D4": 8.89, "B2GP-PLYP-D3(BJ)": 9.23, "CCSD(T)": 9.46}, "Hartree–Fock_orbitals_[binding_eV,kinetic_eV,electrons]": [[9.4, 40.1, 2, "moved to the ionisation energy"], [12.6, 38.5, 2], [14.7, 35.7, 2], [16.4, 53.1, 2], [17.3, 51.0, 2], [18.5, 89.5, 2], [18.8, 73.7, 2], [19.2, 84.2, 4], [19.5, 69.5, 2], [21.2, 70.8, 2], [21.4, 63.7, 2], [22.1, 71.4, 2], [22.8, 57.5, 2], [24.5, 69.9, 2], [28.4, 51.0, 2], [30.6, 50.4, 2], [44.8, 102.9, 4], [46.6, 95.8, 2], [308.1, 436.0, 8], [716.9, 1013.4, 6]], "BEB_cross_section_Å²": {"10 eV": 0.125, "12 eV": 0.418, "15 eV": 0.985, "20 eV": 2.26, "30 eV": 5.23, "50 eV": 8.5, "70 eV": 9.71, "100 eV": 10.1, "200 eV": 8.78, "500 eV": 5.57, "1000 eV": 3.49}, "its_peak": {"eV": 97, "Å²": 10.1}, "BEB_rate_coefficient_for_Maxwellian_electrons_m³_per_s": {"kT = 2 eV": {"value": 2.1e-16, "with_the_methods'_highest_and_lowest_ionisation_energies": [1.7e-16, 2.4e-16]}, "kT = 3 eV": {"value": 1.5e-15, "with_the_methods'_highest_and_lowest_ionisation_energies": [1.3e-15, 1.6e-15]}, "kT = 5 eV": {"value": 9.4e-15, "with_the_methods'_highest_and_lowest_ionisation_energies": [8.8e-15, 9.9e-15]}, "kT = 10 eV": {"value": 5.3e-14, "with_the_methods'_highest_and_lowest_ionisation_energies": [5.2e-14, 5.5e-14]}}, "on_G₀W₀'s_levels": {"G₀W₀_levels_[binding_eV,kinetic_eV,electrons,make-up]": [[9.3, 47.9, 2, "79% C 2p"], [11.9, 42.8, 2, "76% C 2p, 20% F 2p"], [13.7, 43.0, 2, "49% C 2p, 32% H 1s"], [14.8, 65.4, 2, "50% F 2p, 34% C 2p"], [15.5, 71.2, 2, "59% F 2p, 30% C 2p"], [16.1, 69.9, 2, "62% F 2p, 26% C 2p"], [16.6, 84.6, 4, "90% F 2p"], [16.8, 77.2, 2, "85% F 2p"], [17.5, 53.2, 2, "44% C 2p, 38% F 2p"], [18.6, 64.9, 2, "67% F 2p, 31% C 2p"], [19.4, 65.2, 2, "52% F 2p, 21% C 2p"], [19.9, 68.5, 2, "57% F 2p, 27% C 2p"], [20.5, 60.6, 2, "42% F 2p, 30% C 2p"], [21.9, 70.9, 2, "48% F 2p"], [24.8, 52.5, 2, "45% C 2s, 30% C 2p"], [26.4, 51.7, 2, "60% C 2s, 20% C 2p"], [38.5, 103.0, 4, "79% F 2s"], [40.3, 94.7, 2, "72% F 2s"], [281.8, 435.5, 8, "99% C 1s", "DFT's"], [675.1, 1012.8, 6, "100% F 1s", "DFT's"]], "BEB_cross_section_Å²": {"10 eV": 0.0763, "12 eV": 0.33, "15 eV": 0.961, "20 eV": 2.67, "30 eV": 6.22, "50 eV": 9.84, "70 eV": 11.1, "100 eV": 11.5, "200 eV": 9.93, "500 eV": 6.27, "1000 eV": 3.92}, "its_peak": {"eV": 95, "Å²": 11.5}, "BEB_rate_coefficient_for_Maxwellian_electrons_m³_per_s": {"kT = 2 eV": 1.9e-16, "kT = 3 eV": 1.5e-15, "kT = 5 eV": 1e-14, "kT = 10 eV": 6.2e-14}, "agreement": "Its first level, at 9.35 eV, is 2% above ωB97M-V's vertical ionisation energy. Its peak is 14% above that on Hartree–Fock's levels, and its rate at kT = 3 eV is 1% above theirs."}, "in_ωB97M-V": {"dipole_moment_D": 1.51, "mean_polarisability_Å³": 8.49}, "atoms_in_ωB97X-D3(BJ)_Å": "C 0.000 0.000 0.000; C 1.161 0.623 -0.175; C 2.365 -0.048 -0.644; F 2.275 -1.365 -0.908; C 3.544 0.536 -0.829; F 3.766 1.819 -0.607; F 4.627 -0.078 -1.251; H -0.111 -1.059 -0.202; H -0.870 0.541 0.351; H 1.267 1.683 0.028", "run_times": ["ωB97X-D3(BJ) relaxations of a neutral species, with its vibrations, and its single points in four functionals and with spin–orbit coupling, and its ions at that structure, its Hartree–Fock orbitals and its dipole in small fields, in PySCF (10 atoms): 357 s on 8 vCPUs (AMD EPYC).", "ωB97X-D3(BJ) single points of a neutral and its cation, with the neutral's Hartree–Fock orbitals and G0W0 levels, in PySCF (10 atoms): 51 s on 4 vCPUs (AMD EPYC)."]}